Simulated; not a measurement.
{"reaction": "SiMe3Et → SiMe2Et + Me", "what": "Loss of Me from ethyltrimethylsilane as a radical, in the gas", "ligands": {"Me": "methyl", "Et": "ethyl"}, "about": "Each species is calculated as one uncharged molecule in vacuum, in its lowest form found, whatever its form in a real solid, liquid or vapour. Molecules are chosen to fill series, and some have never been made.", "series": ["Loss of Me from MMe3Et as a radical, in the gas", "Loss of X from SiEtX3 as a radical, in the gas", "Loss of Me from SiMe3Z as a radical, in the gas"], "method": {"program": "The DFT code, in Gaussian basis sets, with all electrons and scalar relativity (X2C).", "structures": "Shapes, conformers and spins were searched with the learned potential OrbMol-v2. The lowest few of each spin were then relaxed in PBE0-D3(BJ), which also gave the harmonic vibrations. That used x2c-TZVPPall on C and H, and the energies' basis on other atoms.", "energies": "Single points on those structures, each with a search for lower electronic states, in x2c-TZVPPall (quadruple zeta from K on) with added diffuse functions, and with no counterpoise correction. Open shells are unrestricted, and so is a singlet where that lowers it. Each species has the spin that is lowest in ωB97M-V, which is the main method. ωB97M(2) is a double hybrid.", "CCSD(T)": "On restricted Hartree–Fock orbitals, in x2c-TZVPPall, plus MP2's change on going to x2c-QZVPPall with added diffuse functions. Hf to Hg instead have cc-pwCVTZ-PP and cc-pwCVQZ-PP, with core potentials. The valence is correlated, with any shells just under it, and the rest is frozen. It isn't extrapolated to a complete basis.", "thermal_terms": "An ideal gas at 1 bar, of rigid rotors with PBE0-D3(BJ)'s unscaled harmonic vibrations. The entropy of modes under about 100 cm⁻¹ is damped by Grimme's formula. Only one conformer counts, so entropies and free energies of floppy molecules are rough. All the methods share these terms, and the spin–orbit shift.", "charges_and_bond_orders": "Intrinsic charges and spin populations come from the DFT code's own form of intrinsic atomic orbitals, and bond orders are Wiberg–Mayer indices in similar orbitals.", "spin_orbit_coupling": "Only degenerate radicals' first-order lowering is counted, from their PBE0 orbitals, or for a free atom from the DFT code's built-in PBE atom."}, "check_against_measurements": "On 36 measured main-group bond enthalpies (nearly all to H, halogens or alkyls, and none of them to Ga or In), ωB97M-V is off by a mean of 10 kJ/mol (3.1%), and passes the marks that were set beforehand. Its changes between like molecules are 18% off, and 40 of the 40 clear ones have the right sign. The other methods' mean errors are PBE0-D3(BJ) 4.7% on 39, r²SCAN-D4 5.4% on 39, ωB97M(2) 3.3%, CCSD(T) 3.3% on 38. Cases that the two ωB97M functionals were probably fitted to don't count for those.", "check_of_the_search": "Of 139 random reactions that were searched again, with 2.5 times the effort and other random starts, 0 of 263 species and 2 of 32 saddles came out over 4 kJ/mol lower. The largest fall in a barrier was 41 kJ/mol (13%). The reaction enthalpies moved by a mean of 0.1 kJ/mol (0.04%). That leaves out 1 whose repeat hadn't ended.", "products_less_reactants": {"enthalpy_at_298_K_kJ_per_mol": {"ωB97M-V": 395.4, "PBE0-D3(BJ)": 372.0, "r²SCAN-D4": 356.1, "ωB97M(2)": 392.6, "CCSD(T)": 383.8}, "agreement": "The 5 values agree on its sign. They span 39 kJ/mol, or 10% of ωB97M-V's.", "its_parts_kJ_per_mol": {"ωB97M-V electronic energy": 410.7, "spin–orbit shift": 0.0, "PBE0-D3(BJ) zero-point energy": -20.6, "heating to 298 K": 5.3}, "PBE0-D3(BJ)_entropy_at_298_K_J_per_mol_K": 170, "ωB97M-V_Gibbs_energy_at_1_bar_kJ_per_mol": {"298 K": 345, "500 K": 310, "700 K": 275}, "D3(BJ)_dispersion's_part_of_PBE0's_value_kJ_per_mol": 8.6}, "the_broken_bond_in_PBE0-D3(BJ)": {"ligand": "Me", "distances_Å": {"Si–C": 1.876}, "bond_order": 0.89, "relaxed_force_constant_N_per_m": 281, "ligand's_intrinsic_charge_e": -0.3, "ligand's_Bader_charge_e": -0.71, "electronic_energy_to_part_the_unrelaxed_fragments_kJ_per_mol": 424, "their_relaxation_afterwards_kJ_per_mol": {"the rest": -1, "the ligand": -37}}, "ceilings_on_the_rate": {"method": "A rough ceiling, as no path was searched: the equilibrium constant, times the rate at which the two products would rejoin if every collision of hard spheres 5 Å across did so, and at most kT/h. A barrier to rejoining, a change of spin or the need to line up makes the real rate lower, perhaps by powers of ten. It's the forward rate alone, in the high-pressure limit, so a small molecule at a reactor's pressure can be far slower, and a surface far faster. The rates aren't checked against measurements, and an error of 10 kJ/mol changes one 8-fold at 300 °C. The methods share their entropies, whose error can be tenfold too, and isn't in the spread.", "200 °C": {"log10_of_the_rate_per_s": {"ωB97M-V": -24.7, "PBE0-D3(BJ)": -22.1, "r²SCAN-D4": -20.3, "ωB97M(2)": -24.4, "CCSD(T)": -23.4}, "spread_across_methods_in_powers_of_ten": 4.3, "in_ωB97M-V": {"set_by": "the products' parting", "ΔH_kJ_per_mol": 396, "log10_of_the_prefactor_of_exp(−ΔH/RT)_per_s": 19.0}}, "300 °C": {"log10_of_the_rate_per_s": {"ωB97M-V": -17.1, "PBE0-D3(BJ)": -15.0, "r²SCAN-D4": -13.5, "ωB97M(2)": -16.8, "CCSD(T)": -16.0}, "spread_across_methods_in_powers_of_ten": 3.6, "in_ωB97M-V": {"set_by": "the products' parting", "ΔH_kJ_per_mol": 395, "log10_of_the_prefactor_of_exp(−ΔH/RT)_per_s": 18.9}}, "400 °C": {"log10_of_the_rate_per_s": {"ωB97M-V": -11.8, "PBE0-D3(BJ)": -10.0, "r²SCAN-D4": -8.7, "ωB97M(2)": -11.6, "CCSD(T)": -10.9}, "spread_across_methods_in_powers_of_ten": 3.1, "in_ωB97M-V": {"set_by": "the products' parting", "ΔH_kJ_per_mol": 395, "log10_of_the_prefactor_of_exp(−ΔH/RT)_per_s": 18.8}}}, "species": [{"species": "SiMe3Et", "name": "ethyltrimethylsilane", "formula": "C5H14Si", "spin": "singlet", "starts_relaxed": {"by the learned potential": 24, "by DFT, until clearly higher": 1}, "in_PBE0-D3(BJ)": {"bonds_to_the_centre": [{"ligand": "Me", "count": 3, "distances_Å": {"Si–C": 1.876}, "bond_order": 0.89, "relaxed_force_constant_N_per_m": 281, "ligand's_intrinsic_charge_e": -0.3}, {"ligand": "Et", "count": 1, "distances_Å": {"Si–C": 1.883}, "bond_order": 0.88, "relaxed_force_constant_N_per_m": 275, "ligand's_intrinsic_charge_e": -0.29}], "angles_degrees": {"C–Si–C": [109, 110]}, "centre's_charge_e": {"intrinsic": 1.18, "Bader": 2.84}, "dipole_moment_D": 0.08, "highest_filled_level_eV": -7.8, "orbital_gap_eV": 7.56, "zero_point_energy_kJ_per_mol": 462.2, "entropy_at_298_K_J_per_mol_K": 405, "strongest_harmonic_infrared_bands_[cm⁻¹,km/mol]": [[852, 151], [872, 133], [1271, 88], [3109, 66], [3126, 73]], "atoms_Å": "Si 0.000 0.000 0.000; C 1.334 -1.227 -0.486; H 2.271 -0.713 -0.715; H 1.532 -1.935 0.322; H 1.047 -1.800 -1.370; C 0.561 0.974 1.502; H 1.482 1.523 1.294; H 0.752 0.313 2.351; H -0.198 1.698 1.807; C -0.310 1.176 -1.429; H -0.624 0.639 -2.327; H -1.091 1.899 -1.183; H 0.595 1.735 -1.678; C -2.157 -1.762 -0.718; C -1.587 -0.921 0.420; H -1.448 -2.526 -1.045; H -3.076 -2.275 -0.426; H -2.393 -1.146 -1.590; H -2.328 -0.186 0.752; H -1.390 -1.555 1.292"}}, {"species": "SiMe2Et", "name": "ethyldimethylsilicon", "formula": "C4H11Si", "spin": "doublet", "⟨S²⟩_in_ωB97M-V": 0.751, "starts_relaxed": {"by the learned potential": 24, "by DFT, until clearly higher": 2}, "in_PBE0-D3(BJ)": {"bonds_to_the_centre": [{"ligand": "Me", "count": 2, "distances_Å": {"Si–C": 1.88}, "bond_order": 0.93, "relaxed_force_constant_N_per_m": 270, "ligand's_intrinsic_charge_e": -0.28}, {"ligand": "Et", "count": 1, "distances_Å": {"Si–C": 1.886}, "bond_order": 0.91, "relaxed_force_constant_N_per_m": 263, "ligand's_intrinsic_charge_e": -0.27}], "angles_degrees": {"C–Si–C": [110, 111]}, "centre's_charge_e": {"intrinsic": 0.83, "Bader": 2.09}, "centre's_intrinsic_spin_population": 0.89, "dipole_moment_D": 0.76, "highest_filled_level_eV": -5.18, "orbital_gap_eV": 3.67, "zero_point_energy_kJ_per_mol": 363.4, "entropy_at_298_K_J_per_mol_K": 381, "strongest_harmonic_infrared_bands_[cm⁻¹,km/mol]": [[774, 53], [811, 42], [856, 70], [3042, 37], [3112, 70]], "atoms_Å": "Si 0.000 0.000 0.000; C 1.518 -1.108 0.008; H 1.296 -2.091 0.426; H 2.322 -0.666 0.599; H 1.890 -1.251 -1.013; C 0.440 1.704 -0.658; H 1.217 2.173 -0.052; H -0.430 2.364 -0.661; H 0.812 1.632 -1.685; C -1.805 -2.161 -0.608; C -1.377 -0.763 -1.039; H -2.178 -2.163 0.419; H -2.598 -2.557 -1.246; H -0.971 -2.866 -0.650; H -2.232 -0.081 -1.027; H -1.023 -0.779 -2.079"}}, {"species": "Me", "name": "methyl radical", "formula": "CH3", "smiles": "[CH3]", "spin": "doublet", "⟨S²⟩_in_ωB97M-V": 0.753}], "run_times": ["search over shapes, conformers and spins, with the learned potential OrbMol-v2, 3 runs (4 to 20 atoms): 14 to 35 s each on 4 vCPUs (AMD EPYC).", "PBE0-D3(BJ) relaxations and vibrations, in the DFT code (20 atoms): 70 s on 8 vCPUs (AMD EPYC).", "single points in four functionals, with PBE0's charges and bond orders, in the DFT code (20 atoms): 73 s on 8 vCPUs (AMD EPYC).", "PBE0-D3(BJ) relaxations and vibrations, in the DFT code, 2 runs (4 to 16 atoms): 14 to 117 s each on 4 vCPUs (AMD EPYC, Intel Xeon).", "single points in four functionals, with PBE0's charges and bond orders, in the DFT code, 2 runs (4 to 16 atoms): 15 to 92 s each on 4 vCPUs (AMD EPYC).", "CCSD(T) in a triple-zeta basis, and MP2 in a quadruple-zeta one, in the DFT code, 2 runs (16 to 20 atoms): 180 to 265 s each on 16 vCPUs (AMD EPYC, Intel Xeon).", "CCSD(T) in a triple-zeta basis, and MP2 in a quadruple-zeta one, in the DFT code (4 atoms): 4 s on 4 vCPUs (AMD EPYC).", "PBE0-D3(BJ) single points of the two unrelaxed fragments, in the DFT code (16 atoms): 7 s on 4 vCPUs (AMD EPYC)."]}